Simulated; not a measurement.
{"formula": "RbLiBr2", "space_group": "Cmcm", "property": "surface energy and band edges", "of": {"face": "(0 0 1)", "termination": "half a plane of RbLiBr, with Br at 1.88 Å beneath it as cut"}, "method": {"name": "r²SCAN+rVV10 on a slab, with HSE06 for the band edges that are marked so", "program": "dft", "known_error": "In our tests on ten faces, ionisation energies were on average 0.4 eV off in HSE06 and 0.8 in r²SCAN, and up to 1.1 and 1.7 too low (MgO), and seven faces' affinities 0.3 and 0.4 eV off on average, and up to 0.9 and 1.2; the surface energy is untested."}, "notes": ["The band edges are the crystal's own, and leave out the face's states in the gap.", "The cut leaves half of one plane on each side, and a face that ends in a whole plane can have very different values.", "The cut breaks 12.3 Rb–Br (3.44 to 3.90 Å) and 3.1 Li–Br (2.49 Å) bonds per nm², for the two new faces together.", "The slab is bare and stoichiometric. A learned potential (PET-OMat) chose its cut and starting positions, from which r²SCAN+rVV10 relaxed it, with its middle held. A reconstruction may have been missed.", "The remaining notes are on the crystal's structure and ground state.", "The gap of a halide in r²SCAN+rVV10 is typically 25 to 35% too narrow, by our tests."], "caution": "Some of these results are doubtful; see the notes after them.", "values": {"surface_energy_J_per_m2": 0.28, "ionisation_energy_eV": 5.88, "electron_affinity_eV": 0.9, "ionisation_energy_hse06_eV": 6.35, "electron_affinity_hse06_eV": 0.78, "gap_at_face_eV": 4.68, "filled_surface_states_above_valence_top_eV": 0.18, "empty_surface_states_below_conduction_bottom_eV": 0.11, "tensile_surface_stress_averaged_over_directions_N_per_m": 0.0, "outer_atoms_move_out_from_slab_middle_A": {"Rb": -0.4, "Li": -0.23, "Br": 0.11}}, "structure": {"cell": {"a": 4.334, "b": 15.041, "c": 7.524}, "sites": [["Rb", "4c", 0, 0.3733, 0.25], ["Li", "4c", 0, 0.1083, 0.25], ["Br", "4a", 0, 0, 0], ["Br", "4c", 0, 0.6962, 0.25]], "relaxed_in": "r²SCAN+rVV10", "starting_structure": "a measured one from the Crystallography Open Database", "slab": {"atoms": 48, "thickness_A": 22.6, "surface_cell": {"a": 4.33, "b": 15.04, "gamma": 90.0}}}, "ground_state": {"method": "r²SCAN+rVV10", "program": "dft", "energy_above_hull_meV_per_atom": 1, "magnetic_order": "none"}, "notes_on_the_results": {"notes": ["The lowest of the face's empty states lies only 1.01 eV under the vacuum level, and so may reach well outside the face.", "Another cut of this face gives 0.31 J/m²."]}, "run_times": {"this_property": ["The learned potential PET-OMat, first guess at the structure, which DFT may not use (8 atoms): 11 s on 4 vCPUs (AMD EPYC).", "The learned potential PET-OMat, screening and relaxations of candidate slabs, 3 runs (at most 128 atoms): from 68 s (1 face) to 4.2 min (14 faces) on 16 vCPUs, summing to 6.6 min.", "r²SCAN+rVV10 relaxation in a fixed cell, 8 runs (cell with vacuum): from 13 s (32 atoms, 6 k-points, 5 steps) to 76 s (48 atoms, 8 k-points, 7 steps) on 16 vCPUs, summing to 4.1 min.", "r²SCAN+rVV10 single point, 9 runs (cell with vacuum): from 10 s (32 atoms, 9 k-points) to 36 s (48 atoms, 9 k-points) on 16 vCPUs, summing to 2.7 min.", "r²SCAN+rVV10 single point, 7 runs: from 7 s (8 atoms, 72 k-points) to 26 s (32 atoms, 4 k-points, cell with vacuum) on 4 vCPUs (AMD EPYC), summing to 1.9 min.", "r²SCAN+rVV10 single point with band energies, 4 runs (cell with vacuum): from 38 s (48 atoms, 9 k-points, bands at 14 k-points) to 66 s (48 atoms, 9 k-points, bands at 20 k-points) on 16 vCPUs, summing to 3.4 min.", "r²SCAN+rVV10 single point with band energies, 2 runs (8 atoms, bands at 1 k-point): 6 s (36 k-points) and 6 s (45 k-points) on 4 vCPUs (AMD EPYC).", "HSE06 single point, 5 runs: from 7 s (8 atoms, 36 k-points) to 34 s (32 atoms, 4 k-points, cell with vacuum) on 16 vCPUs (AMD EPYC), summing to 2.2 min.", "Together these used 5.2 vCPU-hours.", "These runs were for 4 cuts of its faces together."]}}